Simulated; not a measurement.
{"formula": "Zr6Sb2N", "space_group": "C2/m", "property": "Bader charges", "method": {"name": "r²SCAN, with Bader's analysis of the density", "program": "our DFT code", "known_error": "In our tests on over 100 crystals, our DFT code's and VASP's mean charges of an element differed by 0.01 e in the median, and by about 0.3 e at most, in perchlorates, where our DFT code's match a calculation with all the electrons."}, "notes": ["Sites are numbered by element in the order of the structure's list, and are given only where an element's atoms differ by 0.05 e or more.", "A Bader charge is not an oxidation state: in a salt it's usually smaller, and in an alloy it also counts how the atoms share the space.", "Our own script averages the atoms' charges, and gives any maximum of the density on a bond between two like atoms of a non-metal or metalloid to those atoms.", "Electrons between the atoms, as in an electride, count as an atom's unless the density has a maximum there.", "The values leave out spin–orbit coupling."], "values": {"mean_charges_e": {"Zr": 0.93, "Sb": -1.83, "N": -1.94}, "charges_of_unlike_sites_e": {"Zr1": 1.05, "Zr2": 0.56, "Zr3": 1.19}, "mean_basin_volumes_Å3": {"Zr": 18.5, "Sb": 29.8, "N": 12.8}}, "structure": {"cell": {"a": 11.254, "b": 3.617, "c": 9.014, "beta": 90.9}, "sites": [["Zr", "4i", 0.0467, 0, 0.7542], ["Zr", "4i", 0.3675, 0, 0.5446], ["Zr", "4i", 0.3736, 0, 0.964], ["Sb", "4i", 0.244, 0, 0.2492], ["N", "2a", 0, 0, 0]], "relaxed_in": "r²SCAN", "starting_structure": "a calculated one, made by putting other elements into a structure from the Materials Project or the Crystallography Open Database and relaxing it with the learned potential PET-OMat"}, "ground_state": {"method": "r²SCAN", "program": "our DFT code", "energy_above_hull_meV_per_atom": 43, "magnetic_order": "none"}, "run_times": {"this_property": ["Our DFT code, r²SCAN single point with Bader charges (9 atoms, 576 k-points): 17 s on 16 vCPUs (AMD EPYC)."]}}